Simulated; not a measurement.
{"formula": "Na2TiV2S6", "space_group": "C2/m", "property": "relaxed structure and formation energy", "method": {"name": "r²SCAN", "program": "dft", "known_error": "On magnetic metals in our tests, it missed measured formation enthalpies by 0.08 eV per atom and volumes by 2% on average. Its competing phases and elements may have used any of our builds. Put on one zero, their energies agreed within 0.13 meV per atom in nine of ten, but about one magnetic run in fifty ended in another state."}, "notes": ["A learned potential took the relaxation's first steps, and DFT finished it. No distortion of lower symmetry was looked for, except any that an order of spins or orbitals brings, so the crystal may be unstable against one.", "The hull is built from a list of measured and predicted phases of these elements, in the same method. Most of those were relaxed by a learned potential and then loosely by DFT, which in a few left the potential's cell as it was.", "In our tests the cohesive energies of 22 transition metals missed by 0.4 eV per atom on average, and a compound carries its elements' errors in proportion.", "A label such as S1 counts that element's sites, in the structure's order.", "Our list of phases has no other structure of this formula, so none was compared.", "r²SCAN can give a metal moments that are too large, or that the real one lacks, and can choose the wrong order."], "caution": "Some of these results are doubtful; see the notes after them.", "structure": {"cell": {"a": 6.063, "b": 10.361, "c": 7.011, "beta": 105.73}, "sites": [["Na", "4g", 0, 0.1728, 0], ["Ti", "2c", 0, 0, 0.5], ["V", "4h", 0, 0.3464, 0.5], ["S", "4i", 0.2675, 0, 0.2868], ["S", "8j", 0.227, 0.1685, 0.7002]], "relaxed_in": "r²SCAN", "before_relaxation": {"source": "a calculated one from the Alexandria database", "space_group": "C2/m", "cell": {"a": 6.025, "b": 10.334, "c": 7.089, "beta": 105.01}, "sites": [["Na", "4g", 0, 0.1729, 0], ["Ti", "2c", 0, 0, 0.5], ["V", "4h", 0, 0.3479, 0.5], ["S", "4i", 0.2707, 0, 0.2862], ["S", "8j", 0.2268, 0.1702, 0.6978]]}}, "values": {"formation_energy_eV_per_atom": -1.398, "energy_above_hull_meV_per_atom": 0, "cohesive_energy_eV_per_atom": 4.48, "band_gap_eV": 0.0, "states_at_fermi_level_per_eV_per_atom": 0.16, "unenhanced_sommerfeld_coefficient_mJ_per_K2_per_mol_of_atoms": 0.38, "density_g_per_cm3": 3.04, "volume_Å3_per_atom": 19.27, "magnetic_order": "ferromagnetic", "kind_of_order_is_decided_in_this_method": false, "net_moment_μB_per_formula_unit": 4.0, "dimensions_of_bonding": 3, "is_polar": false, "nearest_neighbours_Å": {"V–S": 2.37, "Ti–S": 2.42, "Na–S": 2.81}, "neighbours": {"Na": "6 S (2 at 2.81, 2 at 2.82 and 2 at 2.85 Å) [NaS₆ octahedron, angles 75 to 109°]", "Ti": "6 S (4 at 2.42 and 2 at 2.49 Å) [TiS₆ octahedron]", "V": "6 S (2 at 2.37, 2 at 2.45 and 2 at 2.49 Å) and 1 V at 3.18 Å [VS₆ octahedron, angles 85 to 96°]", "S1": "2 V at 2.37 Å, 1 Ti at 2.49 Å and 2 Na at 2.85 Å", "S2": "1 Ti at 2.42 Å, 2 V at 2.45 and 2.49 Å and 2 Na at 2.81 and 2.82 Å"}, "shortest_distances_of_other_pairs_Å": {"Ti–V": 3.42, "Na–Na": 3.43, "Na–Ti": 3.94, "Na–V": 3.94}, "lowest_mixture_of_other_formulas": [{"formula": "Na2Ti2VS6", "space_group": "C2/m", "share_of_atoms": 0.5, "formation_energy_eV_per_atom": -1.523, "structure_is_from": "Alexandria"}, {"formula": "NaV2S4", "space_group": "C2/m", "share_of_atoms": 0.318, "formation_energy_eV_per_atom": -1.227, "structure_is_from": "Alexandria"}, {"formula": "NaVS2", "space_group": "R-3m", "share_of_atoms": 0.182, "formation_energy_eV_per_atom": -1.327, "structure_is_from": "the Materials Project"}], "energy_above_that_mixture_meV_per_atom": -5}, "notes_on_the_results": {"notes": ["The states at the Fermi level are averaged over about 0.1 eV. Its bands overlap so little that this average may be what gives it most of them, so they and the Sommerfeld coefficient are only rough.", "Through its 6 S, Na shares edges with 3 Na, 2 Ti and 4 V, and corners with 2 Ti and 4 V. Through its 6 S, Ti shares edges with 4 Na and 6 V, and corners with 4 Na. Through its 6 S, V shares edges with 4 Na, 3 Ti and 3 V, and corners with 4 Na.", "The formation energy is relative to bcc Na, ω-Ti (lower in r²SCAN than its usual form), bcc V and orthorhombic S₈.", "The magnetic order is undecided, since the lowest states are too close to rank with confidence.", "It has no gap, as the valence and conduction bands overlap, by at least 0.06 eV.", "Its bands, in r²SCAN, touch or overlap only slightly, and that functional can close a real gap."]}, "run_times": {"relaxation_and_ground_state": ["The learned potential PET-OMat, first guess at the structure, which DFT may not use (11 atoms): 9 s on 4 vCPUs (AMD EPYC).", "r²SCAN single point, 2 runs (11 atoms): 11 s (180 k-points, light settings) and 24 s (48 k-points, spin-polarised) on 4 vCPUs (Intel Xeon).", "r²SCAN single point, 21 runs (spin-polarised): from 7 s (11 atoms, 180 k-points, light settings) to 72 s (22 atoms, 96 k-points, light settings) on 16 vCPUs, summing to 8.7 min.", "r²SCAN relaxation, 3 runs (spin-polarised): from 25 s (11 atoms, 100 k-points, 6 steps) to 36 s (11 atoms, 192 k-points, 7 steps) on 16 vCPUs (Intel Xeon), summing to 89 s.", "r²SCAN single point with band energies, 3 runs (11 atoms, 450 k-points, spin-polarised): from 27 s (bands at 57 k-points) to 37 s (bands at 336 k-points) on 16 vCPUs (Intel Xeon), summing to 94 s.", "Together these used 3.2 vCPU-hours."]}}